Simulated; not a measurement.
{"formula": "Tl2CeCu2Se4", "space_group": "C2/m", "property": "spin–orbit splittings at the band edges", "method": {"name": "r²SCAN with spin–orbit coupling", "program": "dft", "known_error": "In our tests on 11 semiconductors with no atom heavier than tellurium, r²SCAN's split-off energies were typically 5% under the measured ones (in Carrier and Wei, arXiv:cond-mat/0403409), while its gaps are usually too narrow, and its spin splittings have had only one test against measurement (Sakano et al., arXiv:1205.3005)."}, "notes": ["The bands, and so the gap, were made self-consistent with spin–orbit coupling, with no atom moved.", "The crystal has an inversion, which with time reversal keeps every level twofold, so no band's spins are split.", "Coordinates of k are in the reciprocal axes of the conventional cell.", "The remaining notes are on the crystal's structure and ground state.", "r²SCAN leaves the 4f electron of trivalent Ce at the Fermi level, which can make an insulator a metal. A partly filled 4f shell has several states in r²SCAN, and a calculation can end in one that is up to 0.1 eV per atom above the lowest.", "r²SCAN+rVV10 puts Cu's and Ag's filled d levels too high, so such a compound's gap is typically 0.6 to 1.1 eV too narrow, and can close.", "With spin–orbit coupling a gap in r²SCAN+rVV10 is usually too narrow, so it needn't be nearer the real one than the gap without."], "caution": "The crystal's structure or ground state is in some doubt; see the notes after the results.", "values": {"r²SCAN_gap_without_the_coupling_eV": 0.32, "r²SCAN_gap_with_the_coupling_eV": 0.22, "valence_top_at": "Γ", "conduction_bottom_at": "near k = (0.96, 0.46, 0)", "valence_spin_splitting_meV": 0, "valence_spin_splitting_coefficient_α_eV_Å": 0, "conduction_spin_splitting_meV": 0, "conduction_spin_splitting_coefficient_α_eV_Å": 0}, "structure": {"cell": {"a": 14.756, "b": 4.064, "c": 7.856, "beta": 109.3}, "sites": [["Tl", "4i", 0.1383, 0, 0.5672], ["Ce", "2a", 0, 0, 0], ["Cu", "4i", 0.3168, 0, 0.0096], ["Se", "4i", 0.2022, 0, 0.1808], ["Se", "4i", 0.4756, 0, 0.238]], "relaxed_in": "r²SCAN+rVV10", "starting_structure": "a calculated one from the Alexandria database"}, "ground_state": {"method": "r²SCAN+rVV10", "program": "dft", "energy_above_hull_meV_per_atom": 0, "magnetic_order": "none"}, "notes_on_the_results": {"notes": ["Without the coupling, neither edge is a threefold level that lies clear of the other bands, so no split-off energy is given.", "The remaining notes are on the crystal's structure and ground state.", "Its Ce comes out tetravalent, with no moment, which is doubtful in a compound without N, O, F or Cl: in our tests Ce was trivalent in all 30 such compounds that had a gap and a measured structure, though most of their formulas ask for that. So the real crystal, if it exists, may have moments on Ce, and then a narrower gap or none, whatever the method's usual error."]}, "run_times": {"this_property": ["r²SCAN single point, 2 runs (9 atoms): 12 s (48 k-points) and 19 s (200 k-points) on 4 vCPUs.", "r²SCAN single point with band energies (9 atoms, 108 k-points, bands at 179 k-points): 17 s on 16 vCPUs (Intel Xeon).", "r²SCAN single point with band energies (9 atoms, 108 k-points, bands at 19 k-points): 24 s on 4 vCPUs (Intel Xeon).", "r²SCAN+SOC single point with band energies (9 atoms, 80 k-points, with a search for the band edges over many further k-points): 15 s on 16 vCPUs (AMD EPYC).", "Together these used 12 vCPU-minutes."]}}